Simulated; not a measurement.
{"formula": "Li4WO5", "space_group": "P-1", "property": "point defect", "of": {"defect": "interstitial O"}, "method": {"name": "r²SCAN supercell at one k-point, searched from several starting structures in PBEsol, corrected for its size, and set against HSE06's band edges", "program": "VASP 6.6.1, with our DFT code for the band edges and the permittivity, and pydefect 0.10.1 for the correction"}, "notes": ["Charges from +4 to −2 were calculated, in a supercell of 100 atoms whose images lie 10.1 Å apart. There, at one mean-value k-point, away from Γ, VASP relaxed 25 defect structures with PBEsol, and then, with r²SCAN, the best at each charge that the defect held. A relaxation stops, often at its first step in the second functional, once it is predicted to gain under 4 meV more in the first or 8 meV in the second, and that gain is counted. One that runs out of steps may have up to 50 meV left. The size correction (after Kumagai and Oba) uses a static permittivity of 15 to 23 by axis.", "O₂ is taken as no richer than at 1000 K and 1 bar, and all else is at 0 K.", "The remaining notes are on the crystal's structure and ground state.", "In a wide-gap oxide of Ti, V, Nb, Ta, Mo or W, the gap in r²SCAN is typically 0 to 15% below the measured edge of absorption, by our tests."], "caution": "Some of these results are doubtful; see the notes after them.", "structure": {"cell": {"a": 5.059, "b": 5.094, "c": 7.703, "alpha": 108.5, "beta": 101.8, "gamma": 101.29}, "sites": [["Li", "1a", 0, 0, 0], ["Li", "1f", 0.5, 0, 0.5], ["Li", "2i", 0.0703, 0.1929, 0.6977], ["Li", "2i", 0.1945, 0.3846, 0.3893], ["Li", "2i", 0.2788, 0.5965, 0.0982], ["W", "2i", 0.3917, 0.7795, 0.7821], ["O", "2i", 0.0737, 0.6094, 0.8451], ["O", "2i", 0.1663, 0.8118, 0.5722], ["O", "2i", 0.2779, 0.0107, 0.249], ["O", "2i", 0.3684, 0.1752, 0.9583], ["O", "2i", 0.4494, 0.4313, 0.664]], "relaxed_in": "r²SCAN", "starting_structure": "a calculated one from the Open Quantum Materials Database"}, "values": {"host_band_gap_eV": 5.06, "stable_charges": [3, 2, 1, 0, -2], "further_charges_may_be_stable": true, "transition_levels": [{"charges": "+3/+2", "above_valence_band_eV": 0.45, "below_conduction_band_eV": 4.61}, {"charges": "+2/+1", "above_valence_band_eV": 0.63, "below_conduction_band_eV": 4.43}, {"charges": "+1/0", "above_valence_band_eV": 1.78, "below_conduction_band_eV": 3.28}, {"charges": "0/-2", "above_valence_band_eV": 3.86, "below_conduction_band_eV": 1.2}], "formation_energy_with_fermi_level_at_valence_band_top_eV": {"+3": 0.32, "+2": 0.77, "+1": 1.4, "0": 3.17, "-1": 7.1, "-2": 10.89}, "formation_energy_with_fermi_level_in_mid_gap_eV": 3.17, "growth_for_these_energies": {"favours_the_defect": "most", "chemical_potentials_from_elements_at_0_K_eV": {"O": -1.1}, "in_equilibrium_with": ["O₂ gas at 1000 K and 1 bar"]}, "opposite_growth": {"chemical_potentials_from_elements_at_0_K_eV": {"O": -3.96}, "in_equilibrium_with": ["elemental W", "solid Li₆WO₆ from OQMD"], "adds_to_formation_energy_eV": 2.86}, "unpaired_electrons": {"+3": 1, "+2": null, "+1": 1, "0": 0, "-2": 0}, "capture_of_a_carrier": {"charge_before": 1, "captures": "electron", "zero_phonon_line_eV": 3.28, "relaxation_energy_eV": 1.51, "mean_phonon_energy_meV": 84, "huang_rhys_factor": null, "classical_barrier_to_nonradiative_capture_eV": 0.52, "emission_peak_if_radiative_eV": 1.77, "emission_width_at_300_K_eV": 0.87}}, "ground_state": {"method": "r²SCAN", "program": "our DFT code", "energy_above_hull_meV_per_atom": 0, "magnetic_order": "none"}, "notes_on_the_results": {"notes": ["Aligned by the mean electrostatic potential, HSE06's valence-band top lies 0.77 eV below r²SCAN's, and its conduction-band bottom 0.41 eV above r²SCAN's, whose gap is 3.87 eV with the supercell's settings. These values leave out spin–orbit coupling, which narrows the ground state's gap by 0.07 eV. Unless it is said below, a deep level stays put while those edges move, so its depth changes by that edge's shift.", "The level (0/−2) takes more than one electron at once, but there the charge −1 lies 0.06 eV higher, so near that a negative U isn't shown. It isn't clear whether one of its orbitals shifts with a band edge from r²SCAN to HSE06, which leaves its level (+4/+3) unsettled.", "At a charge of −2, it has 2 Li at 1.83 to 1.87 Å, 2 W at 1.98 Å and 2 O at 2.21 Å, and 2 O atoms have moved 0.7 Å away from it. At a charge of 0, it has 1 O at 1.45 Å, and one O atom has moved 0.8 Å away from it. At a charge of +1, with one unpaired electron and 81% of the atoms' spin on two O, it has 1 O at 1.33 Å. At a charge of +2, it has 2 O at 1.44 to 1.52 Å. At a charge of +3, with one unpaired electron and 59% of the atoms' spin on three O, it has 2 O at 1.38 to 1.44 Å.", "From its element at 0 K, whatever else that would form, it costs 1.10 eV less.", "At a charge of +1 the defect can capture an electron from the conduction-band bottom, which frees 3.28 eV. The atoms then move, by 6.3 amu^½ Å in mass-weighted distance, and give 1.51 eV to phonons, so the emission peaks at 1.77 eV. Of that relaxation, 0.42 eV is the correction for the cell's size, mostly for the ions' polarisation beyond it. The motion and its forces are only those within the cell. By the forces that set off that motion, the phonons' mean energy is 84 meV, and so the Huang–Rhys factor is 18. That makes the band 0.84 eV wide at half its height in the cold, and 0.87 eV at 300 K. The two states' parabolas cross 0.52 eV up, which is the classical barrier to capture without light. Any error in HSE06's gap passes into these energies. Stiff modes rule the phonons' mean energy, and far softer ones the atoms' motion, so that Huang–Rhys factor can't be trusted. The electron is taken from its band's edge, though by this method it first traps itself in this crystal, by 0.86 eV, which would lower the zero-phonon line by as much. In our tests in GaN, this method's emission peaks were 0.15 to 0.9 eV too low.", "The spin isn't settled, since with two unpaired electrons the charge of +2 lies only about 0.06 eV higher than with none. Not every starting structure settled in the search for a distortion that traps a hole at a charge of −2, so a lower state at a charge of −1 may have been missed.", "These further numbers aren't settled. At a charge of −1 the search for a trapped hole found one that is bound by 3.50 eV, but its level reached the gap's other edge, where this method can't follow it. The distortion that traps the hole costs 1.23 eV, so that its light would peak at 0.32 eV.", "The energy at a charge of +4 turns on whether one of its orbitals shifts with a band edge from r²SCAN to HSE06, so neither that nor its levels are settled. Whether a charge more positive than +3 is stable isn't known, since that turns on an energy that this method can't give.", "These numbers aren't settled, and are only for information. With the Fermi level at the valence-band top, the formation energy came out at 0.14 eV at a charge of +4. Counted from the valence-band top, the runs put the level (+4/+3) at 0.18 eV.", "The level (+3/+2) lies inside r²SCAN's own valence band, and would leave the gap if it moved with that edge to HSE06's. The level (+2/+1) lies inside r²SCAN's own valence band, and would leave the gap if it moved with that edge to HSE06's. By this method, the last hole at a charge of +3 and +2 is bound hardly more deeply, if at all, than one that traps itself in the perfect crystal, which gains 0.96 eV with its self-interaction avoided. So it may belong or pass to the host, and those charges may not be stable. The charge +2 is stable by only 0.09 eV, which is within this method's error, so it may not be stable at all. Each charge's spin was chosen at a k-point that splits degenerate levels, and in PBEsol unless another came close there, so a higher one may be the true one. Only its likeliest places were calculated, so a lower one may have been missed. Only the nearest neighbours are listed, so longer bonds may be left out. In such a compound of W, HSE06's gap may be too wide as well as too narrow, and the levels' depths err with it. The edges' error also passes into the formation energies of charged states, and of those with a shallow or localised carrier.", "The remaining notes are on the crystal's structure and ground state.", "Learned potentials relaxed some other structures of this formula and put them higher, and DFT didn't calculate them, so one may still be lower."], "on_the_method": {"known_error": "This sort of defect wasn't checked systematically, but donors' levels deeper than 0.1 eV were 0.4 eV from measured ones on average, and anion vacancies' 0.6 eV; formation energies were 0.5 eV off for Schottky and Frenkel pairs, nearly all in halides, and a like calculation of neutral oxygen vacancies was 0.8 eV off."}}, "run_times": {"this_property": ["Our DFT code, r²SCAN single point (20 atoms, 72 k-points): 14 s on 4 vCPUs (AMD EPYC).", "Our DFT code, HSE06 single point with band energies (20 atoms, 40 k-points, bands at 7 k-points): 95 s on 16 vCPUs (AMD EPYC).", "Our DFT code, r²SCAN single point with band energies (20 atoms, 120 k-points, bands at 4 k-points): 5 s on 16 vCPUs (AMD EPYC).", "Our DFT code, r²SCAN DFPT Γ-point phonons, permittivity and Born charges with their ground state (20 atoms, 72 k-points, further k-points of its own for the field's response): 46 s on 16 vCPUs (AMD EPYC).", "pydefect, finite-size charge corrections, 42 runs: 2 to 6 s each on 4 vCPUs (AMD EPYC), summing to 2.0 min.", "Its runs, timed or not, include those on the perfect crystal, and any on an element, but not those behind its hull of competing phases."]}}